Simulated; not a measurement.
{"formula": "Cs2MoCl4F2", "space_group": "C2/m", "property": "relaxed structure and formation energy", "method": {"name": "r²SCAN+U+rVV10 (U = 2.7 eV on Mo)", "program": "dft", "known_error": "On oxides and halides with a U in our tests, it missed measured formation enthalpies by 0.03 eV per atom and volumes by 2% on average. Its competing phases and elements may have used any of our builds. Put on one zero, their energies agreed within 0.13 meV per atom in nine of ten, but about one magnetic run in fifty ended in another state."}, "notes": ["The hull is built from a list of measured and predicted phases of these elements, in the same method. Most of those were relaxed by a learned potential and then loosely by DFT, which in a few left the potential's cell as it was.", "The energies of the metals with a U, and of O₂, F₂ and Cl₂, each have a shift that is fitted to measured formation enthalpies.", "In our tests on fluorides of Cr and Co, the method favoured the metal's higher valence by about 0.2 eV per metal atom, which bears on the energy above the hull.", "A label such as Cl1 counts that element's sites, in the structure's order.", "The formation energy is relative to bcc Cs, Mo's fitted energy, Cl₂'s fitted energy and F₂'s fitted energy.", "Our list of phases has no other structure of this formula, so none was compared.", "Its gap is called direct or indirect in the zone of the magnetic cell, which is twice as large as the crystal's primitive cell and folds its bands.", "r²SCAN+U+rVV10 can choose the wrong magnetic order, or give one to a crystal that really has none."], "caution": "Some of these results are doubtful; see the notes after them.", "values": {"formation_energy_eV_per_atom": -2.167, "energy_above_hull_meV_per_atom": 14, "band_gap_eV": 1.76, "gap_is_direct": true, "least_direct_gap_eV": 1.76, "density_g_per_cm3": 3.57, "volume_Å3_per_atom": 28.0, "magnetic_order": "antiferromagnetic", "kind_of_order_is_decided_in_this_method": true, "net_moment_μB_per_formula_unit": 0.0, "dimensions_of_bonding": 3, "is_polar": false, "nearest_neighbours_Å": {"Mo–F": 1.93, "Mo–Cl": 2.39, "Cs–F": 3.14}, "neighbours": {"Cs": "2 F at 3.14 Å (89° apart) and 8 Cl at 3.50 to 3.67 Å", "Mo": "2 F at 1.93 Å (180° apart) and 4 Cl (2 at 2.39 and 2 at 2.44 Å) [MoF₂Cl₄ octahedron]", "Cl1": "1 Mo at 2.44 Å and 4 Cs (2 at 3.50 and 2 at 3.52 Å)", "Cl2": "1 Mo at 2.39 Å and 4 Cs (2 at 3.55 and 2 at 3.67 Å)", "F": "1 Mo at 1.93 Å and 2 Cs at 3.14 Å"}, "lowest_mixture_of_other_formulas": [{"formula": "Cs2MoCl6", "space_group": "Fm-3m", "share_of_atoms": 0.667, "formation_energy_eV_per_atom": -1.755, "structure_is_from": "the Materials Project"}, {"formula": "Cs2MoF6", "space_group": "P-3m1", "share_of_atoms": 0.333, "formation_energy_eV_per_atom": -3.031, "structure_is_from": "our own calculations"}], "energy_above_that_mixture_meV_per_atom": 14}, "structure": {"cell": {"a": 9.839, "b": 10.324, "c": 6.943, "beta": 134.39}, "sites": [["Cs", "4g", 0, 0.2821, 0], ["Mo", "2c", 0, 0, 0.5], ["Cl", "4h", 0, 0.2365, 0.5], ["Cl", "4i", 0.1937, 0, 0.9756], ["F", "4i", 0.2294, 0, 0.5744]], "relaxed_in": "r²SCAN+U+rVV10 (U = 2.7 eV on Mo)", "before_relaxation": {"source": "a calculated one, made by putting other elements into a structure from the Materials Project or the Crystallography Open Database and relaxing it with the learned potential PET-OMat", "space_group": "C2/m", "cell": {"a": 10.255, "b": 10.544, "c": 7.322, "beta": 134.31}, "sites": [["Cs", "4g", 0, 0.2566, 0], ["Mo", "2c", 0, 0, 0.5], ["Cl", "4h", 0, 0.2318, 0.5], ["Cl", "4i", 0.2236, 0, 0.9655], ["F", "4i", 0.1979, 0, 0.5144]]}}, "notes_on_the_results": {"notes": ["DFT reaches this structure both by itself and after a learned potential has taken the relaxation's first steps. No distortion of lower symmetry was looked for, except any that an order of spins or orbitals brings, so the crystal may be unstable against one.", "Occupations of the d shells' natural orbitals, out of 1 for each spin, with U = 2.7 eV on Mo: Mo, majority 0.99, 0.98, 0.42, 0.34, 0.25 and minority 0.38, 0.30, 0.19, 0.15 × 2.", "The electrons with a U may settle in several states, and this is the lowest that a search found in this cell.", "The gap in r²SCAN+U+rVV10 may be too narrow, but a U on Mo or W can also open a gap in a crystal that is really a metal."]}, "run_times": {"relaxation_and_ground_state": ["r²SCAN+U+rVV10 single point, 16 runs: from 9 s (9 atoms, 3×3×3 k-mesh, light settings) to 33 s (18 atoms, 16 k-points, spin-polarised, light settings) on 4 vCPUs (Intel Xeon), summing to 5.7 min.", "r²SCAN+U+rVV10 single point, 4 runs (spin-polarised): from 10 s (18 atoms, 16 k-points, light settings) to 28 s (18 atoms, 72 k-points) on 16 vCPUs (Intel Xeon), summing to 69 s.", "r²SCAN+U+rVV10 search for the lowest filling of the orbitals, 3 runs (spin-polarised, light settings): from 38 s (18 atoms, 9 k-points) to 6.2 min (9 atoms, 2×2×2 k-mesh) on 4 vCPUs (Intel Xeon), summing to 12 min.", "r²SCAN+U+rVV10 relaxation, 4 runs (9 atoms): from 10 s (3×3×3 k-mesh, spin-polarised, 2 steps) to 19 s (36 k-points, spin-polarised, 6 steps) on 16 vCPUs (Intel Xeon), summing to 55 s.", "r²SCAN+U+rVV10 single point with band energies, 2 runs (18 atoms, 72 k-points, spin-polarised): 12 s (bands at 5 k-points) and 35 s (bands at 54 k-points) on 16 vCPUs.", "Together these used 1.9 vCPU-hours."]}}